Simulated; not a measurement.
{"formula": "C10H8Cl2I2N2Pt", "space_group": "C2/c", "property": "electric field gradients and quadrupole couplings", "method": {"name": "r²SCAN+rVV10", "program": "dft", "known_error": "In our tests on 74 crystals, 83 quadrupole couplings of various elements lay typically 10% from the measured ones, and within 25% four times in five, though small ones can be far off."}, "notes": ["The gradients are for atoms at rest. Vzz is the tensor's principal value of largest size. A coupling is the size of eQVzz/h, for the isotope's tabulated quadrupole moment Q (Stone, IAEA, INDC(NDS)-0833, 2021). A site's number counts its element's sites in the structure's order.", "Spin–orbit coupling is left out, which can move the gradients at and beside Pt and I. In our tests it moved some heavy elements' by next to nothing, and Bi's in Bi₂Se₃ by over half.", "Our tests had no ²H, and no ¹⁴N in a molecule. Where water or a CH₃, NH₃ or NH₄ group turns, a measured coupling is an average, and can be far smaller.", "The remaining notes are on the crystal's structure and ground state.", "In a crystal of molecules, the gap in r²SCAN+rVV10 was typically 35 to 45% narrower than by G₀W₀ in our tests.", "With spin–orbit coupling a gap in r²SCAN+rVV10 is usually too narrow, so it needn't be nearer the real one than the gap without."], "structure": {"cell": {"a": 25.175, "b": 4.149, "c": 16.248, "beta": 126.17}, "sites": [["N", "8f", 0.0685, 0.0933, 0.1489], ["H", "8f", 0.0039, 0.3892, 0.152], ["H", "8f", 0.0823, 0.497, 0.3397], ["H", "8f", 0.1392, 0.1859, 0.656], ["H", "8f", 0.1931, 0.2485, 0.4369], ["Pt", "4a", 0, 0, 0], ["C", "8f", 0.0526, 0.2844, 0.1984], ["C", "8f", 0.0964, 0.3431, 0.3017], ["C", "8f", 0.1291, 0.0369, 0.6999], ["C", "8f", 0.1586, 0.2065, 0.3557], ["C", "8f", 0.1753, 0.0188, 0.3034], ["I", "8f", 0.2295, 0.3296, 0.1193], ["Cl", "8f", 0.0748, 0.1185, 0.9662]], "relaxed_in": "r²SCAN+rVV10", "starting_structure": "a measured one from the Crystallography Open Database"}, "values": {"sites": {"N": {"Vzz_1e21_V_per_m2": -3.56, "asymmetry": 0.04, "isotope": "14N", "quadrupole_coupling_size_MHz": 1.76, "highest_NQR_line_MHz": 1.34}, "H1": {"Vzz_1e21_V_per_m2": 2.77, "asymmetry": 0.1, "isotope": "2H", "quadrupole_coupling_size_MHz": 0.191, "highest_NQR_line_MHz": 0.148}, "H2": {"Vzz_1e21_V_per_m2": 2.79, "asymmetry": 0.06, "isotope": "2H", "quadrupole_coupling_size_MHz": 0.193, "highest_NQR_line_MHz": 0.147}, "H3": {"Vzz_1e21_V_per_m2": 2.77, "asymmetry": 0.08, "isotope": "2H", "quadrupole_coupling_size_MHz": 0.191, "highest_NQR_line_MHz": 0.148}, "H4": {"Vzz_1e21_V_per_m2": 2.84, "asymmetry": 0.05, "isotope": "2H", "quadrupole_coupling_size_MHz": 0.196, "highest_NQR_line_MHz": 0.15}, "Pt": {"Vzz_1e21_V_per_m2": null}, "C1": {"Vzz_1e21_V_per_m2": -3.15, "asymmetry": 0.8}, "C2": {"Vzz_1e21_V_per_m2": 3.12, "asymmetry": 0.07}, "C3": {"Vzz_1e21_V_per_m2": -2.71, "asymmetry": 0.77}, "C4": {"Vzz_1e21_V_per_m2": 3.58, "asymmetry": 0.15}, "C5": {"Vzz_1e21_V_per_m2": -2.68, "asymmetry": 0.02}, "I": {"Vzz_1e21_V_per_m2": 116, "asymmetry": 0.08, "isotope": "127I", "quadrupole_coupling_size_MHz": 1923, "highest_NQR_line_MHz": 576}, "Cl": {"Vzz_1e21_V_per_m2": 20.5, "asymmetry": 0.08, "Vzz_axis": "towards a neighbouring Pt", "isotope": "35Cl", "quadrupole_coupling_size_MHz": 40.5, "highest_NQR_line_MHz": 20.3}}}, "ground_state": {"method": "r²SCAN+rVV10", "program": "dft", "energy_above_hull_meV_per_atom": 302, "magnetic_order": "none"}, "notes_on_the_results": {"notes": ["In 10²¹ V/m², Vzz comes out as −7.88 (asymmetry 0.60) at Pt. That isn't given as a value, since it's what is left of large parts that cancel, on which our codes have disagreed.", "Among the atoms of Cl, Vzz lies along 2 different directions.", "By Löwdin's projections, Cl's p orbital along the axis of Vzz holds 1.61 electrons, and the two across it 1.95 each on average. These counts move charge from anions to cations, so they compare only between sites with like neighbours, and to about 0.03 electron. In our tests such counts followed large changes of a gradient, but not always those of about 10%."]}, "run_times": {"this_property": ["r²SCAN+rVV10 single point with electric field gradients (50 atoms, 81 k-points): 49 s on 16 vCPUs (Intel Xeon).", "r²SCAN+rVV10 single point (50 atoms, 81 k-points): 73 s on 16 vCPUs (Intel Xeon).", "Together these used 33 vCPU-minutes."]}}